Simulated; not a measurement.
{"formula": "Fe4CoPt3", "space_group": "I4/mmm", "property": "plasma frequency and Fermi velocity", "method": {"name": "r²SCAN", "program": "The DFT code and BoltzTraP2 26.3.1", "known_error": "In our tests on 28 metals, its plasma frequencies missed the measured ones by 13% in the median and were mostly too high, most of all in the magnets Fe and FeSn, at 1.7 and 2.6 times the measured."}, "notes": ["BoltzTraP2 interpolated the bands from 3344 irreducible k-points. The sums over the Fermi surface are at 300 K, without spin–orbit coupling. The plasma frequency is Drude's, unscreened. All electrons are taken to have one mean free path λ, which isn't calculated. Correlations that make electrons heavier are left out.", "These are the figures of the magnetic order that is given, and can change much with that order.", "The remaining notes are on the crystal's structure and ground state.", "r²SCAN puts the magnetic metals Cr, Fe and Co too low in energy beside many of their compounds, so one that has been made can seem unstable, most of all where that element is among its competing phases.", "r²SCAN can give a metal moments that are too large, or that the real one lacks, and can choose the wrong order."], "structure": {"cell": {"a": 3.876, "c": 14.251}, "sites": [["Fe", "8g", 0, 0.5, 0.1202], ["Co", "2a", 0, 0, 0], ["Pt", "2b", 0, 0, 0.5], ["Pt", "4e", 0, 0, 0.2497]], "relaxed_in": "r²SCAN", "starting_structure": "a calculated one from the Alexandria database"}, "values": {"plasma_frequency_eV": 5.88, "rms_fermi_velocity_1e5_m_per_s": 4.54, "resistivity_times_mean_free_path_1e-16_ohm_m2": 8.83, "lowest_plasma_frequency_eV": 5.51, "highest_plasma_frequency_eV": 6.06, "resistivity_times_mean_free_path_along_best_axis_1e-16_ohm_m2": 7.52, "resistivity_times_mean_free_path_along_worst_axis_1e-16_ohm_m2": 13.6, "spin_polarisation_of_current_percent": 50}, "ground_state": {"method": "r²SCAN", "program": "dft", "energy_above_hull_meV_per_atom": 56, "magnetic_order": "ferromagnetic"}, "notes_on_the_results": {"notes": ["The plasma frequency is 6.06 eV in the ab plane and 5.51 along c, with a root mean square of 5.88.", "The resistivity times λ is 7.52 × 10⁻¹⁶ Ω m² in the ab plane and 13.6 along c, with a harmonic mean of 8.83.", "The mean plasma frequency is 5.09 eV for the majority spin and 2.95 eV for the minority spin, which add in squares. In these sums the two spins have 0.13 and 0.73 states per eV and atom, with root-mean-square velocities of 10.2 and 2.46 × 10⁵ m/s. With one relaxation time, the current's spin polarisation is 50%, in favour of the majority spin."]}, "run_times": {"this_property": ["r²SCAN single point with band energies, 19 runs (8 atoms, 800 k-points, spin-polarised): from 15 s (bands at 87 k-points) to 27 s (bands at 320 k-points) on 16 vCPUs (AMD EPYC), summing to 6.8 min.", "BoltzTraP2, band interpolation and Boltzmann transport, 4 runs (8 atoms, 14 bands): from 21 s (525 irreducible k-points) to 35 s (1,183 irreducible k-points) on 4 vCPUs (AMD EPYC), summing to 1.9 min.", "BoltzTraP2, band interpolation and Boltzmann transport (8 atoms, 14 bands, 3,344 irreducible k-points): 75 s on 32 vCPUs (Intel Xeon).", "Together these used 2.6 vCPU-hours."]}}